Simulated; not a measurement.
{"formula": "Ni2FeGeO6", "space_group": "P1", "property": "surface energy and band edges", "of": {"face": "(0 0 1)", "terminations": ["Fe, with 3 O at 0.86 Å beneath it as cut", "Ni, with 3 O at 0.89 Å and Ge at 1.78 Å beneath it as cut"]}, "method": {"name": "r²SCAN+U (U = 2.4 eV on Ni and 2.5 eV on Fe) on a slab", "program": "dft"}, "notes": ["The cut breaks 14.1 Fe–O (2.09 to 2.21 Å) and 14.1 Ni–O (2.08 to 2.12 Å) bonds per nm², for the two new faces together.", "The slab's two sides differ, so its energy and stress are their means, and any pair of numbers is in the order of the terminations.", "With a U, the d or f electrons at a face may have several states, and no other was sought.", "The slab is bare and stoichiometric. A learned potential (PET-OMat) chose its cut.", "The remaining notes are on the crystal's structure and ground state.", "In our tests on oxides, the gap in r²SCAN with a U missed measured ones by 0.5 eV on average, and was about as often too wide as too narrow.", "r²SCAN+U can choose the wrong magnetic order, or give one to a crystal that really has none."], "caution": "Some of these results are doubtful; see the notes after them.", "values": {"mean_surface_energy_J_per_m2": null, "ionisation_energy_eV": null, "electron_affinity_eV": null}, "structure": {"cell": {"a": 4.903, "b": 4.94, "c": 5.297, "alpha": 62.76, "beta": 89.77, "gamma": 61.31}, "sites": [["Ni", "1a", 0, 0, 0], ["Ni", "1a", 0.4908, 0.0209, 0.4693], ["Fe", "1a", 0.2074, 0.5914, 0.6063], ["Ge", "1a", 0.6923, 0.6103, 0.0765], ["O", "1a", 0.0664, 0.1421, 0.2629], ["O", "1a", 0.2937, 0.1032, 0.7978], ["O", "1a", 0.4214, 0.5109, 0.2845], ["O", "1a", 0.5954, 0.512, 0.7916], ["O", "1a", 0.798, 0.797, 0.2692], ["O", "1a", 0.9008, 0.8094, 0.7978]], "relaxed_in": "r²SCAN+U (U = 2.4 eV on Ni and 2.5 eV on Fe)", "starting_structure": "a calculated one from the Alexandria database", "slab": {"atoms": 100, "thickness_A": 22.6, "surface_cell": {"a": 4.9, "b": 8.67, "gamma": 91.1}}}, "ground_state": {"method": "r²SCAN+U", "program": "dft", "energy_above_hull_meV_per_atom": 69, "magnetic_order": "antiferromagnetic"}, "notes_on_the_results": {"notes": ["As cut, the slab has an electric field inside, from a polar cut or from charge that passes between its sides, and it wasn't relaxed. Another termination of this face needn't have one. Such a field tilts a slab's levels, and makes its energy depend on its thickness. So its figures are unreliable, and none is given as a value."], "on_the_method": {"known_error": "None applies, since it gives no value."}}, "run_times": {"this_property": ["The learned potential PET-OMat, first guess at the structure, which DFT may not use (20 atoms): 13 s on 4 vCPUs (AMD EPYC).", "The learned potential PET-OMat, screening and relaxations of candidate slabs, 6 runs: from 46 s (at most 96 atoms, 1 face) to 3.4 min (at most 196 atoms, 5 faces) on 16 vCPUs, summing to 12 min.", "r²SCAN+U single point, 32 runs (spin-polarised): from 29 s (20 atoms, 180 k-points) to 45 min (100 atoms, 77 k-points, cell with vacuum) on 16 vCPUs, summing to 6.9 h.", "r²SCAN+U single point (100 atoms, 77 k-points, spin-polarised, cell with vacuum): 27 min on 32 vCPUs (Intel Xeon).", "r²SCAN+U relaxation in a fixed cell, 12 runs (spin-polarised): from 2.2 min (20 atoms, 162 k-points, 6 steps) to 42 min (100 atoms, 35 k-points, cell with vacuum, 11 steps) on 16 vCPUs, summing to 2.3 h.", "r²SCAN+U single point with band energies, 4 runs (spin-polarised): from 15 s (20 atoms, 96 k-points, bands at 1 k-point) to 30 min (100 atoms, 77 k-points, bands at 29 k-points, cell with vacuum) on 16 vCPUs, summing to 57 min.", "HSE06 single point with band energies (20 atoms, 40 k-points, bands at 3 k-points, spin-polarised): 57 s on 16 vCPUs (AMD EPYC).", "HSE06 single point, unfinished, 2 runs (60 atoms, 12 k-points, spin-polarised, cell with vacuum): 15 to 20 h each on 16 vCPUs (Intel Xeon).", "HSE06 single point, unfinished (60 atoms, 15 k-points, spin-polarised, cell with vacuum): 15 h on 32 vCPUs (Intel Xeon).", "Together these used 1221 vCPU-hours.", "These runs were for 7 cuts of its faces together."]}}